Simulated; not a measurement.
{"formula": "BaAgScTe2Se", "space_group": "Cmcm", "property": "spin–orbit splittings at the band edges", "method": {"name": "r²SCAN with spin–orbit coupling", "program": "dft", "known_error": "In our tests on 11 semiconductors with no atom heavier than tellurium, r²SCAN's split-off energies were typically 5% under the measured ones (in Carrier and Wei, arXiv:cond-mat/0403409), while its gaps are usually too narrow, and its spin splittings have had only one test against measurement (Sakano et al., arXiv:1205.3005)."}, "notes": ["The bands, and so the gap, were made self-consistent with spin–orbit coupling, with no atom moved.", "The crystal has an inversion, which with time reversal keeps every level twofold, so no band's spins are split.", "Coordinates of k are in the reciprocal axes of the conventional cell.", "The remaining notes are on the crystal's structure and ground state.", "r²SCAN+rVV10 puts Cu's and Ag's filled d levels too high, so such a compound's gap is typically 0.6 to 1.1 eV too narrow, and can close.", "With spin–orbit coupling a gap in r²SCAN+rVV10 is usually too narrow, so it needn't be nearer the real one than the gap without."], "values": {"r²SCAN_gap_without_the_coupling_eV": 0.81, "r²SCAN_gap_with_the_coupling_eV": 0.65, "valence_top_at": "Γ", "conduction_bottom_at": "zone-boundary point k = (0, 1, 0)", "valence_spin_splitting_meV": 0, "valence_spin_splitting_coefficient_α_eV_Å": 0, "conduction_spin_splitting_meV": 0, "conduction_spin_splitting_coefficient_α_eV_Å": 0}, "structure": {"cell": {"a": 4.347, "b": 14.564, "c": 10.768}, "sites": [["Ag", "4c", 0, 0.472, 0.25], ["Ba", "4c", 0, 0.7425, 0.25], ["Sc", "4a", 0, 0, 0], ["Te", "8f", 0, 0.3635, 0.0432], ["Se", "4c", 0, 0.0722, 0.25]], "relaxed_in": "r²SCAN+rVV10", "starting_structure": "a calculated one from the Open Quantum Materials Database"}, "ground_state": {"method": "r²SCAN+rVV10", "program": "dft", "energy_above_hull_meV_per_atom": 46, "magnetic_order": "none"}, "notes_on_the_results": {"notes": ["Without the coupling, the valence edge at Γ has three levels within 178 meV. With it, the second pair of levels there lies 118 meV lower than the first, and the third 580 meV lower. The closest fit to one threefold level has a split-off energy of 504 meV. That doesn't count as a value, since without the coupling another level lies 628 meV lower, and the coupling here may be strong enough to mingle the two.", "Without the coupling, the conduction edge isn't a threefold level that lies clear of the other bands, so it gets no split-off energy."]}, "run_times": {"this_property": ["r²SCAN single point, 2 runs (12 atoms): 11 s (48 k-points) and 18 s (120 k-points) on 4 vCPUs (AMD EPYC).", "r²SCAN single point with band energies (12 atoms, 80 k-points, bands at 101 k-points): 14 s on 16 vCPUs (AMD EPYC).", "r²SCAN single point with band energies (12 atoms, 80 k-points, bands at 18 k-points): 19 s on 4 vCPUs (AMD EPYC).", "r²SCAN+SOC single point with band energies (12 atoms, 48 k-points, with a search for the band edges over many further k-points): 19 s on 16 vCPUs (AMD EPYC).", "Together these used 12 vCPU-minutes."]}}